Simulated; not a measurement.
{"formula": "CaZn2P2", "space_group": "P-3m1", "property": "Seebeck coefficient against doping and temperature", "of": {"carriers": "holes"}, "method": {"name": "Boltzmann equation at a constant relaxation time, on HSE06's bands with spin–orbit coupling, as our own script fitted them to its levels and r²SCAN's", "program": "The DFT code and BoltzTraP2 26.3.1"}, "notes": ["BoltzTraP2 interpolated the bands from 648 k-points that symmetry leaves distinct, and misses further points near the edges by about 1 meV.", "Each mass is that of one parabolic band with as many holes and the same conductivity or Seebeck coefficient.", "The values without an axis are for grains of all orientations side by side.", "While one sign of carrier conducts, the coefficient depends on how the relaxation time changes with energy, and not on its length. The second set of values has scattering in proportion to the density of states, which in doped crystals missed measurements by more, nearly always falling short, and sometimes had the wrong sign.", "Doping only moves the Fermi level in the static crystal's bands, which is crude at 10²¹ per cm³. Phonon drag and polarons are left out, and whether the crystal can be so doped or so heated isn't calculated.", "The remaining notes are on the crystal's structure and ground state.", "The gap in r²SCAN is typically 20 to 30% too narrow, by our tests."], "caution": "Some of these results are doubtful; see the notes after them.", "values": {"net_doping_per_cm3": [1e+18, 1e+19, 1e+20, 1e+21], "seebeck_coefficient_microvolt_per_K": {"300 K": [438, 251, 108, 31], "600 K": [558, 362, 186, 61], "900 K": [624, 427, 239, 88]}, "seebeck_coefficient_with_scattering_by_density_of_states_microvolt_per_K": {"300 K": [336, 164, 54, 15], "600 K": [465, 273, 117, 31], "900 K": [538, 343, 167, 46]}, "seebeck_coefficient_by_axis_microvolt_per_K": {"a": {"300 K": [433, 246, 102, 31], "600 K": [551, 356, 181, 61], "900 K": [618, 422, 235, 89]}, "c": {"300 K": [454, 267, 123, 31], "600 K": [578, 382, 200, 61], "900 K": [638, 441, 249, 88]}}, "conductivity_over_relaxation_time_1e18_per_ohm_m_s": {"300 K": [0.068, 0.67, 6.2, 56], "600 K": [0.063, 0.63, 6.1, 55], "900 K": [0.061, 0.61, 5.9, 54]}, "conductivity_over_relaxation_time_by_axis_1e18_per_ohm_m_s": {"a": {"300 K": [0.081, 0.79, 7.0, 58], "600 K": [0.071, 0.71, 6.7, 58], "900 K": [0.066, 0.66, 6.4, 56]}, "c": {"300 K": [0.044, 0.44, 4.8, 51], "600 K": [0.048, 0.48, 5.0, 50], "900 K": [0.049, 0.5, 5.0, 49]}}, "undoped_seebeck_coefficient_microvolt_per_K": {"900 K": -155}, "undoped_seebeck_coefficient_with_scattering_by_density_of_states_microvolt_per_K": {"900 K": 166}, "undoped_seebeck_coefficient_by_axis_microvolt_per_K": {"a": {"900 K": -286}, "c": {"900 K": 552}}, "undoped_conductivity_over_relaxation_time_1e18_per_ohm_m_s": {"900 K": 0.001}, "undoped_conductivity_over_relaxation_time_by_axis_1e18_per_ohm_m_s": {"a": {"900 K": 0.0013}, "c": {"900 K": 0.00048}}, "undoped_carriers_of_each_sign_per_cm3": {"900 K": 7400000000000000.0}, "fermi_level_below_the_valence_band_top_eV": {"300 K": [-0.05, 0.01, 0.11, 0.39], "600 K": [-0.18, -0.06, 0.09, 0.38], "900 K": [-0.34, -0.16, 0.04, 0.37]}, "conductivity_mass_in_electron_masses": {"300 K": [0.41, 0.42, 0.45, 0.5], "600 K": [0.44, 0.45, 0.46, 0.51], "900 K": [0.46, 0.47, 0.47, 0.52]}, "seebeck_mass_in_electron_masses": {"300 K": [0.65, 0.68, 0.85, 1.0], "600 K": [0.82, 0.84, 0.92, 1.0], "900 K": [0.92, 0.92, 0.96, 1.0]}, "highest_power_factor_over_relaxation_time_1e10_W_per_m_K2_s": {"300 K": 7.9, "600 K": 25, "900 K": 46}, "doping_at_that_power_factor_per_cm3": {"300 K": 2e+20, "600 K": 3e+20, "900 K": 5e+20}, "seebeck_coefficient_at_that_power_factor_microvolt_per_K": {"300 K": 78, "600 K": 116, "900 K": 129}, "with_a_coefficient_of_at_least_100_microvolt_per_K": {"highest_power_factor_over_relaxation_time_1e10_W_per_m_K2_s": {"300 K": 7.4}, "doping_at_that_power_factor_per_cm3": {"300 K": 1e+20}, "seebeck_coefficient_at_that_power_factor_microvolt_per_K": {"300 K": 102}}, "gap_of_these_bands_eV": 1.51}, "structure": {"cell": {"a": 4.013, "c": 6.812}, "sites": [["Ca", "1a", 0, 0, 0], ["Zn", "2d", "1/3", "2/3", 0.3668], ["P", "2d", "1/3", "2/3", 0.7367]], "relaxed_in": "r²SCAN", "starting_structure": "a measured one from the Crystallography Open Database"}, "ground_state": {"method": "r²SCAN", "program": "dft", "energy_above_hull_meV_per_atom": 0, "magnetic_order": "none"}, "notes_on_the_results": {"notes": ["The bands are r²SCAN's, corrected by a fit to HSE06's own levels at 60 k-points. Near the edges the fit misses a point that is left out of it by about 5 meV, on average.", "The bands have a gap of 1.51 eV, against a gap of 1.10 eV in r²SCAN with spin–orbit coupling.", "Within 0.3 eV of their top, the valence bands have maxima at Γ (one valley), at Γ (one valley, 0.03 eV lower) and at Γ (one valley, 0.12 eV lower).", "The undoped values hang on the gap, and the coefficient above all on the assumption that electrons and holes have the same relaxation time. At 900 K the two sets disagree even in its sign, so the bands alone don't settle it. At 900 K they hold only for a perfect crystal, since a real one's defects can outnumber so few carriers. At 300 and 600 K the gap is too wide for the sums to give them.", "The highest power factor is sought among the dopings of 10¹⁷ to 10²¹ per cm³ that give the coefficient the carriers' own sign, and leave the Fermi level within 0.5 eV of the gap. At 300 K its coefficient is under 100 μV/K in size, so the carriers' own conduction of heat would leave a poor thermoelectric."], "on_the_method": {"known_error": "In our only tests with gaps over 1 eV in r²SCAN, on three oxides and TiCoSb, whose gaps reach 2.2 eV, it fell short of all 14 measured coefficients, typically by a third."}}, "run_times": {"this_property": ["r²SCAN+SOC single point with band energies, 5 runs (5 atoms, 144 k-points): from 8 s (bands at 4 k-points) to 17 s (bands at 54 k-points) on 4 vCPUs (AMD EPYC), summing to 55 s.", "r²SCAN+SOC single point with band energies, 3 runs (5 atoms, 144 k-points): from 14 s (bands at 186 k-points) to 21 s (bands at 191 k-points) on 16 vCPUs (AMD EPYC), summing to 53 s.", "Gaussian-process model of a hybrid's correction to the bands, 3 runs: 1 to 2 s each on 4 vCPUs (AMD EPYC), summing to 4 s.", "HSE06+SOC single point with band energies, 2 runs (5 atoms, 75 k-points, light settings): 38 s (bands at 20 k-points) and 49 s (bands at 28 k-points) on 16 vCPUs (AMD EPYC).", "BoltzTraP2, band interpolation and Boltzmann transport (5 atoms, 6 bands, 648 irreducible k-points): 29 s on 4 vCPUs (AMD EPYC).", "BoltzTraP2, band interpolation and search for valleys (5 atoms, 6 bands, 648 irreducible k-points): 27 s on 4 vCPUs (AMD EPYC).", "Together these used 45 vCPU-minutes."]}}